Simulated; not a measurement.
{"formula": "La4RhPt3", "space_group": "Pmm2", "property": "plasma frequency and Fermi velocity", "method": {"name": "r²SCAN", "program": "The DFT code and BoltzTraP2 26.3.1", "known_error": "In our tests on 28 metals, its plasma frequencies missed the measured ones by 13% in the median and were mostly too high, most of all in the magnets Fe and FeSn, at 1.7 and 2.6 times the measured."}, "notes": ["BoltzTraP2 interpolated the bands from 468 irreducible k-points. The sums over the Fermi surface are at 300 K, without spin–orbit coupling. The plasma frequency is Drude's, unscreened. All electrons are taken to have one mean free path λ, which isn't calculated. Correlations that make electrons heavier are left out."], "values": {"plasma_frequency_eV": 4.41, "rms_fermi_velocity_1e5_m_per_s": 5.24, "resistivity_times_mean_free_path_1e-16_ohm_m2": 14.1, "lowest_plasma_frequency_eV": 3.51, "highest_plasma_frequency_eV": 4.97, "resistivity_times_mean_free_path_along_best_axis_1e-16_ohm_m2": 11.3, "resistivity_times_mean_free_path_along_worst_axis_1e-16_ohm_m2": 21.9}, "structure": {"cell": {"a": 3.991, "b": 4.49, "c": 11.101}, "sites": [["La", "1a", 0, 0, 0], ["La", "1b", 0, 0.5, 0.2795], ["La", "1c", 0.5, 0, 0.5131], ["La", "1d", 0.5, 0.5, 0.7808], ["Rh", "1a", 0, 0, 0.7435], ["Pt", "1b", 0, 0.5, 0.5571], ["Pt", "1c", 0.5, 0, 0.2355], ["Pt", "1d", 0.5, 0.5, 0.0558]], "relaxed_in": "r²SCAN", "starting_structure": "a calculated one from the Alexandria database"}, "ground_state": {"method": "r²SCAN", "program": "dft", "energy_above_hull_meV_per_atom": 5, "magnetic_order": "none"}, "notes_on_the_results": {"notes": ["The plasma frequency is 4.97 eV along b, 4.63 along a and 3.51 along c, with a root mean square of 4.41. On their own k-mesh, these sums have 0.68 states per eV and atom at the Fermi level.", "The resistivity times λ is 11.3 × 10⁻¹⁶ Ω m² along b, 12.7 along a and 21.9 along c, with a harmonic mean of 14.1."]}, "run_times": {"this_property": ["r²SCAN single point with band energies (8 atoms, 240 k-points, bands at 80 k-points): 42 s on 4 vCPUs (AMD EPYC).", "r²SCAN single point with band energies, 4 runs (8 atoms, 240 k-points): from 17 s (bands at 195 k-points) to 36 s (bands at 320 k-points) on 16 vCPUs (AMD EPYC), summing to 1.8 min.", "BoltzTraP2, band interpolation and Boltzmann transport, 3 runs (8 atoms): from 6 s (7 bands, 80 irreducible k-points) to 7 s (7 bands, 468 irreducible k-points) on 4 vCPUs (AMD EPYC), summing to 19 s.", "Together these used 32 vCPU-minutes."]}}